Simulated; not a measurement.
{"material": "amorphous SiO₂/largely crystalline HfO₂ with an oxide layer of 75% Li and 25% Sc", "family": "dipole layers between amorphous silica and largely crystalline hafnia", "design": {"dopant": "Li", "codopant": "Sc", "share": 25}, "added_cations_1e14_per_cm2": {"Li": 5.44, "Sc": 1.81}, "method": "Learned potentials made this structure. NEP89 quenched the two films, and PET-MAD relaxed them, and then, with every mass set to 25 u, melted the middle of the stack at 5000 K, held it at 3200 K for 4.5 ps, cooled it to 1400 K in 9 ps and then to 100 K, and relaxed it. r²SCAN at 500 eV (PAW, Γ point, dipole correction) then relaxed it for up to 12 steps, towards 0.12 eV/Å. Atoms tagged 0 stayed where the potentials put them, and those tagged 2 moved as one body. The undoped stacks' and crystalline oxides' values were calculated beforehand in the DFT code, with the same PAW files. A threshold shift is the vacuum step of a blank, which is the same stack with a layer of HfO₂, less this stack's.", "check_against_measurements": "This method missed its check: for six elements, differences between mean shifts were 0.32 V off, where 0.25 was allowed and predicting no change gives 0.44. That supports a large change's direction, and not its size. The other quantities are unchecked. No measured shift was compared for Li. Measured with Sc alone, in other stacks: −0.05 V for a whole film of its oxide, with fixed charge taken out (Adachi et al., ECS Transactions 11(4), 157, 2007).", "limits": "There is no silicon channel, gate metal or fixed charge, and the layer was put at the interface by hand. The potentials have no explicit long-range electrostatics. PET-MAD's energies favour large dipoles more than r²SCAN's do, so it probably exaggerates differences between layers. The slab's free faces can set its gap. The melt's height is fixed by an assumed volume for each oxide, which the added thickness mostly repeats.", "note": "This is one small glass. Its step scatters from glass to glass by 0.6 to 1.2 V, depending on the layer, so only the mean of many is a prediction. A state's shares are as the DFT code divides it among the atoms, and another division would give other shares.", "zero_of_the_shifts": "The blank only adds HfO₂ to HfO₂, which should shift nothing, yet its vacuum step lies 0.26 ± 0.05 V from that of the stack with no layer, for an unknown cause. So the zero of these shifts is unsure by about that much, and those from the blank were mostly more negative than the measured ones.", "threshold_shift_of_all_cells_V": {"mean": -0.676, "standard_error": 0.066, "cells": 127, "mean_from_the_stack_with_no_layer": -0.414}, "r2SCAN": {"vacuum_step_hafnia_less_silica_eV": -0.781, "slab_gap_eV": 4.103, "highest_filled_state_shares": {"Si": 0.0, "O": 0.95, "Hf": 0.04, "Li": 0.0, "Sc": 0.0}, "lowest_empty_state_shares": {"Si": 0.0, "O": 0.41, "Hf": 0.58, "Li": 0.0, "Sc": 0.0}, "threshold_shift_V": -0.998, "largest_force_left_eV_per_angstrom": 0.1, "dopants": {"Li": {"effective_coordination_number": 3.0, "oxygen_bond_angstrom": 1.944, "share_of_its_oxygens_on_Si": 0.61, "share_of_its_oxygens_on_Hf": 0.5}, "Sc": {"effective_coordination_number": 4.27, "oxygen_bond_angstrom": 2.022, "share_of_its_oxygens_on_Si": 0.67, "share_of_its_oxygens_on_Hf": 0.44}}, "Si_O_Si_bridges": 43, "oxygens_on_one_Si": 10, "O_O_bonds": 0}, "structure_from_the_learned_potentials": {"cell_angstrom": [10.5, 10.5, 28.0], "elements": "Si O O Si O O O O O O O O O O Si O O O O Si O Si O Si O O O Si O O Si O Si Si O O O O O Si O O Si Si Si Si Si O O O O O O Si Si O O O Si Si Si Si O O O O O O Si Si O O O O O Hf O O Hf Hf O O O Hf Hf O Hf O Hf O O Hf O O O O O O O O O O Hf Hf O Hf O Hf Hf Hf O O Hf O O O O O O O O Hf O O O O O O Hf O O Hf O Hf Hf O Hf O Hf Hf Hf O O O Li O O O O Li O Sc Li Li Sc Li Li O", "tags": "01100000110010110111111101010010011001101110101111100110110000110000011012222112121222122211122222122121112111112111221112112121122211112221212211111111111111", "positions_angstrom": [[5.218, 5.362, 8.066], [3.267, 6.371, 14.434], [8.192, 3.676, 9.382], [4.324, 3.213, 6.177], [1.137, 1.319, 5.993], [6.629, 0.207, 6.195], [0.399, 10.289, 8.147], [4.559, 6.758, 7.507], [2.371, 5.195, 9.475], [3.16, 1.442, 12.707], [2.836, 3.386, 5.535], [2.194, 7.564, 6.723], [0.626, 8.012, 10.131], [7.838, 1.337, 8.312], [1.704, 3.771, 9.248], [9.152, 6.109, 10.116], [4.456, 1.588, 6.306], [8.957, 8.871, 9.767], [6.035, 6.902, 11.695], [9.756, 1.229, 12.065], [5.288, 5.441, 9.675], [4.338, 9.923, 9.505], [3.364, 0.462, 10.247], [6.142, 2.721, 11.782], [0.028, 6.51, 5.574], [9.039, 10.475, 12.842], [10.154, 7.907, 7.728], [9.531, 7.581, 10.645], [5.563, 3.87, 5.301], [4.366, 4.037, 7.6], [1.805, 0.717, 13.322], [4.326, 9.26, 6.354], [7.028, 4.199, 6.003], [9.351, 4.78, 9.169], [8.416, 8.36, 14.502], [3.38, 8.829, 8.719], [7.637, 2.713, 6.211], [5.247, 9.109, 10.523], [4.663, 2.671, 11.107], [1.472, 2.885, 6.271], [4.109, 5.165, 12.189], [6.906, 9.178, 12.5], [5.579, 8.444, 11.977], [0.607, 7.782, 6.405], [3.315, 4.976, 13.692], [0.201, 0.11, 6.526], [8.406, 8.999, 13.017], [6.575, 4.321, 11.678], [0.816, 0.742, 12.039], [6.321, 2.347, 13.295], [4.378, 8.581, 12.992], [1.792, 2.91, 7.863], [9.182, 0.542, 6.214], [5.477, 5.454, 11.298], [8.151, 2.07, 9.705], [9.522, 5.233, 7.624], [6.96, 1.811, 10.736], [2.209, 2.812, 10.496], [10.381, 8.952, 8.96], [7.81, 1.194, 6.711], [5.103, 0.162, 6.747], [3.623, 8.076, 7.293], [0.141, 3.962, 9.63], [9.422, 1.411, 10.47], [5.194, 0.178, 8.355], [0.514, 9.245, 5.69], [6.644, 5.122, 7.298], [0.252, 3.848, 5.798], [9.777, 5.136, 6.037], [3.316, 1.817, 11.114], [1.178, 1.753, 14.422], [8.309, 4.967, 5.315], [3.961, 9.27, 18.929], [5.452, 8.506, 20.874], [5.453, 5.787, 20.69], [1.955, 7.042, 22.272], [1.954, 5.788, 20.69], [0.142, 1.745, 18.32], [8.432, 6.544, 18.614], [5.45, 1.786, 22.263], [7.921, 2.041, 18.273], [3.7, 0.493, 22.628], [3.777, 1.311, 18.967], [7.201, 9.624, 21.16], [0.202, 4.379, 21.178], [1.949, 3.261, 20.881], [3.735, 3.944, 16.724], [7.198, 2.933, 22.698], [8.949, 1.786, 22.266], [8.951, 3.264, 20.885], [5.37, 3.192, 17.669], [2.051, 2.264, 18.995], [7.653, 4.611, 18.997], [7.201, 8.188, 22.694], [1.945, 0.538, 20.677], [8.956, 5.792, 20.696], [8.948, 0.539, 20.677], [1.954, 8.508, 20.874], [8.96, 7.987, 17.17], [0.199, 2.933, 22.699], [5.45, 0.535, 20.676], [1.861, 4.438, 13.207], [3.701, 4.376, 21.17], [3.593, 10.455, 17.363], [0.297, 4.158, 19.071], [4.634, 7.61, 17.889], [3.703, 8.19, 22.693], [1.758, 5.637, 18.448], [9.214, 3.563, 17.888], [0.557, 1.245, 16.288], [6.546, 7.177, 18.315], [3.122, 4.034, 18.977], [5.452, 7.04, 22.273], [2.408, 7.456, 17.955], [4.372, 5.713, 17.392], [1.844, 4.693, 16.739], [7.198, 0.492, 22.633], [3.705, 5.745, 22.645], [5.42, 0.592, 16.954], [7.18, 10.091, 19.009], [2.508, 2.022, 16.958], [3.702, 9.624, 21.156], [9.956, 2.983, 16.065], [9.389, 5.187, 14.19], [7.203, 5.745, 22.65], [0.628, 7.479, 15.655], [8.953, 8.511, 20.882], [0.064, 6.755, 18.688], [8.966, 0.277, 18.546], [5.452, 3.26, 20.879], [0.21, 5.745, 22.653], [1.948, 1.786, 22.265], [9.466, 0.063, 16.584], [5.893, 1.49, 18.594], [9.368, 6.75, 15.396], [1.668, 10.041, 16.843], [0.203, 9.626, 21.158], [0.197, 0.491, 22.633], [8.955, 7.043, 22.278], [0.58, 8.372, 17.502], [7.201, 4.378, 21.175], [4.263, 8.728, 16.278], [3.699, 2.934, 22.694], [0.206, 8.189, 22.692], [8.128, 9.339, 16.067], [4.023, 3.87, 14.692], [9.517, 2.617, 12.862], [2.06, 9.83, 14.022], [9.246, 7.842, 12.181], [5.892, 4.921, 18.357], [0.035, 9.6, 19.076], [0.183, 3.71, 14.136], [4.668, 2.192, 14.003], [2.18, 6.981, 9.586], [3.22, 8.292, 14.534], [7.911, 3.606, 13.458], [2.439, 4.646, 11.37], [8.88, 5.4, 16.956]]}, "structure_after_r2SCAN": {"cell_angstrom": [10.5, 10.5, 28.0], "elements": "Si O O Si O O O O O O O O O O Si O O O O Si O Si O Si O O O Si O O Si O Si Si O O O O O Si O O Si Si Si Si Si O O O O O O Si Si O O O Si Si Si Si O O O O O O Si Si O O O O O Hf O O Hf Hf O O O Hf Hf O Hf O Hf O O Hf O O O O O O O O O O Hf Hf O Hf O Hf Hf Hf O O Hf O O O O O O O O Hf O O O O O O Hf O O Hf O Hf Hf O Hf O Hf Hf Hf O O O Li O O O O Li O Sc Li Li Sc Li Li O", "tags": "01100000110010110111111101010010011001101110101111100110110000110000011012222112121222122211122222122121112111112111221112112121122211112221212211111111111111", "positions_angstrom": [[5.218, 5.362, 8.066], [3.348, 6.5, 14.364], [8.221, 3.692, 9.366], [4.324, 3.213, 6.177], [1.137, 1.319, 5.993], [6.629, 0.207, 6.195], [0.399, 10.289, 8.147], [4.559, 6.758, 7.507], [2.409, 5.228, 9.429], [3.238, 1.536, 12.682], [2.836, 3.386, 5.535], [2.194, 7.564, 6.723], [0.651, 8.034, 10.124], [7.838, 1.337, 8.312], [1.733, 3.802, 9.23], [9.178, 6.125, 10.13], [4.456, 1.588, 6.306], [8.963, 8.864, 9.766], [6.107, 6.95, 11.694], [9.828, 1.328, 12.015], [5.328, 5.476, 9.665], [4.344, 9.924, 9.503], [3.404, 0.487, 10.251], [6.197, 2.771, 11.767], [0.028, 6.51, 5.574], [9.138, 10.567, 12.796], [10.154, 7.907, 7.728], [9.563, 7.597, 10.658], [5.563, 3.87, 5.301], [4.366, 4.037, 7.6], [1.87, 0.822, 13.27], [4.326, 9.26, 6.354], [7.028, 4.199, 6.003], [9.379, 4.798, 9.177], [8.472, 8.524, 14.476], [3.38, 8.829, 8.719], [7.637, 2.713, 6.211], [5.252, 9.09, 10.496], [4.738, 2.715, 11.046], [1.472, 2.885, 6.271], [4.163, 5.235, 12.141], [7.022, 9.257, 12.366], [5.665, 8.5, 11.959], [0.607, 7.782, 6.405], [3.374, 5.095, 13.645], [0.201, 0.11, 6.526], [8.489, 9.104, 12.973], [6.632, 4.371, 11.661], [0.891, 0.864, 11.982], [6.373, 2.415, 13.283], [4.523, 8.692, 13.029], [1.792, 2.91, 7.863], [9.182, 0.542, 6.214], [5.542, 5.508, 11.282], [8.183, 2.088, 9.688], [9.522, 5.233, 7.624], [7.023, 1.835, 10.753], [2.278, 2.86, 10.467], [10.381, 8.952, 8.96], [7.81, 1.194, 6.711], [5.103, 0.162, 6.747], [3.623, 8.076, 7.293], [0.181, 4.004, 9.642], [9.483, 1.454, 10.418], [5.194, 0.178, 8.355], [0.514, 9.245, 5.69], [6.644, 5.122, 7.298], [0.252, 3.848, 5.798], [9.777, 5.136, 6.037], [3.385, 1.868, 11.086], [1.254, 1.874, 14.358], [8.309, 4.967, 5.315], [4.096, 9.532, 18.868], [5.593, 8.79, 20.809], [5.594, 6.071, 20.624], [2.096, 7.325, 22.206], [2.095, 6.072, 20.624], [0.27, 1.997, 18.276], [8.571, 6.796, 18.548], [5.591, 2.07, 22.198], [8.048, 2.297, 18.184], [3.841, 0.777, 22.562], [3.899, 1.568, 18.903], [7.342, 9.908, 21.095], [0.343, 4.663, 21.112], [2.09, 3.545, 20.816], [3.863, 4.198, 16.684], [7.34, 3.217, 22.632], [9.09, 2.07, 22.2], [9.093, 3.548, 20.819], [5.508, 3.468, 17.626], [2.18, 2.539, 18.94], [7.802, 4.874, 18.928], [7.342, 8.472, 22.628], [2.086, 0.821, 20.611], [9.097, 6.076, 20.631], [9.09, 0.823, 20.612], [2.095, 8.792, 20.808], [9.104, 8.205, 17.086], [0.341, 3.216, 22.634], [5.591, 0.819, 20.61], [1.921, 4.566, 13.152], [3.843, 4.66, 21.105], [3.721, 10.708, 17.306], [0.436, 4.409, 19.011], [4.768, 7.866, 17.832], [3.844, 8.473, 22.627], [1.882, 5.9, 18.388], [9.353, 3.807, 17.828], [0.69, 1.469, 16.254], [6.69, 7.433, 18.233], [3.258, 4.305, 18.903], [5.594, 7.324, 22.207], [2.542, 7.71, 17.881], [4.524, 5.979, 17.286], [1.976, 4.944, 16.686], [7.34, 0.775, 22.567], [3.846, 6.028, 22.579], [5.532, 0.867, 16.882], [7.318, 10.356, 18.949], [2.626, 2.269, 16.9], [3.844, 9.908, 21.091], [10.09, 3.201, 15.997], [9.471, 5.354, 14.141], [7.344, 6.029, 22.585], [0.757, 7.677, 15.583], [9.094, 8.794, 20.817], [0.197, 7.015, 18.626], [9.099, 0.54, 18.49], [5.593, 3.544, 20.813], [0.351, 6.029, 22.588], [2.09, 2.07, 22.199], [9.604, 0.282, 16.537], [6.02, 1.762, 18.522], [9.499, 6.938, 15.336], [1.812, 10.268, 16.742], [0.345, 9.91, 21.093], [0.338, 0.775, 22.568], [9.096, 7.327, 22.213], [0.706, 8.62, 17.42], [7.343, 4.662, 21.11], [4.385, 8.962, 16.224], [3.841, 3.218, 22.628], [0.348, 8.473, 22.627], [8.254, 9.551, 16.022], [4.099, 4.01, 14.646], [9.561, 2.719, 12.798], [2.127, 9.921, 13.929], [9.334, 7.9, 12.196], [6.066, 5.207, 18.226], [0.171, 9.848, 19.003], [0.225, 3.852, 14.06], [4.743, 2.299, 14.046], [2.24, 7.016, 9.644], [3.29, 8.421, 14.53], [7.951, 3.7, 13.457], [2.506, 4.687, 11.336], [9.037, 5.628, 16.9]]}, "run_times": ["melt and quench of 2 cells with the learned potential PET-MAD, 64 runs (158 atoms): 2,094 to 6,253 s each on 4 vCPUs (AMD EPYC, Intel Xeon).", "r²SCAN relaxation, 127 runs (158 atoms): 86 to 1,004 s each on 16 vCPUs (AMD EPYC, Intel Xeon).", "HSE06 single point, 4 runs (158 atoms): 359 to 595 s each on 16 vCPUs (AMD EPYC, Intel Xeon)."]}